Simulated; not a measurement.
{"formula": "FeB2O4", "space_group": "P-1", "property": "refractive index and optical absorption", "method": {"name": "r²SCAN+U by independent particles, moved to HSE06's gap, without excitons, local fields, phonons or spin–orbit coupling", "program": "dft", "known_error": "We have no test on magnets, and in our tests on 54 other crystals with direct gaps over 1.2 eV, it missed the refractive index measured below the gap by 3% on average."}, "notes": ["In a magnet one shift for all transitions is crude, and those within an ion's own shell, which colour many such crystals, are missing.", "The onsets share the error of HSE06's gap. In our tests on 44 magnetic insulators of 3d metals, HSE06 missed the measured gap, mostly an edge of absorption, by 0.7 eV on average, and was usually too wide.", "The remaining notes are on the crystal's structure and ground state.", "In our tests on oxides, the gap in r²SCAN with a U missed measured ones by 0.5 eV on average, and was about as often too wide as too narrow.", "r²SCAN+U can choose the wrong magnetic order, or give one to a crystal that really has none.", "With a U, an order of the d orbitals can distort a crystal far more than it really does."], "caution": "The crystal's structure or ground state is in some doubt; see the notes after the results.", "structure": {"cell": {"a": 4.434, "b": 5.5, "c": 5.569, "alpha": 61.46, "beta": 74.77, "gamma": 74.45}, "sites": [["Fe", "2i", 0.245, 0.3428, 0.1626], ["B", "2i", 0.1225, 0.0789, 0.797], ["B", "2i", 0.379, 0.7047, 0.4184], ["O", "2i", 0.0211, 0.7976, 0.9957], ["O", "2i", 0.038, 0.7773, 0.4403], ["O", "2i", 0.4626, 0.0532, 0.728], ["O", "2i", 0.4785, 0.5084, 0.6975]], "relaxed_in": "r²SCAN+U (U = 2.5 eV on Fe)", "starting_structure": "a calculated one from the Materials Project"}, "values": {"refractive_index_at_long_wavelengths": 1.8, "electronic_permittivity": 3.25, "refractive_index_at_589_nm": 1.82, "refractive_index_at_589_nm_by_polarisation": {"at 39° from b": 1.82, "at 36° from a": 1.82, "at 60° from b": 1.83}, "birefringence_at_long_wavelengths": 0.011, "birefringence_at_589_nm": 0.012, "abbe_number": 53, "onset_of_direct_absorption_at_1_per_μm_eV": 4.01, "onset_above_band_gap_eV": 0.02, "onset_of_direct_absorption_at_10_per_μm_eV": 6.23, "direct_absorption_at_589_nm_per_μm": 0, "efficiency_of_an_ideal_solar_cell_0.5_μm_thick_by_direct_absorption_percent": 0.0}, "ground_state": {"method": "r²SCAN+U", "program": "dft", "energy_above_hull_meV_per_atom": 17, "magnetic_order": "antiferromagnetic"}, "notes_on_the_results": {"notes": ["Every transition is moved up by 0.68 eV, which makes the least direct gap 4.01 eV, as in HSE06. The band gap in HSE06 is 3.98 eV, and without phonons nothing is absorbed between the two.", "The transition across r²SCAN+U's least direct gap is weak: its Kane energy 2|p|²/m is 0.01 eV, as a mean over polarisations. No transition at that point up to 3.0 eV higher has a mean Kane energy of 1 eV.", "Some polarisation reaches 1 per μm at 4.01 eV, and each has done so by 5.09 eV. But they don't all reach it at once until 5.24 eV.", "Up to 11 eV, the mean ε₂, smoothed, has a peak of 0.21 at 4.7 eV.", "The remaining notes are on the crystal's structure and ground state.", "The crystal's relaxation began in space group C2/c with 14 atoms in the primitive cell, and didn't keep that symmetry.", "Against the structure on which the magnetic orders were first compared, the lowest one's relaxation strains the crystal by up to 1.3% and shifts atoms by up to 0.05 Å."]}, "run_times": {"this_property": ["HSE06 single point with band energies (28 atoms, 36 k-points, bands at 4 k-points, spin-polarised): 6.1 min on 16 vCPUs (AMD EPYC).", "r²SCAN+U single point with independent-particle optics, 2 runs (28 atoms, 192 k-points, spin-polarised): 97 s (1 k-point for the optics, 58 empty bands) and 18 min (81 empty bands) on 16 vCPUs (AMD EPYC).", "Together these used 6.8 vCPU-hours."]}}